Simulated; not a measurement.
{"formula": "CsNp(SO4)2", "space_group": "P2_1/c", "property": "magnetic ground state among collinear orders", "method": {"name": "r²SCAN", "program": "dft", "known_error": "On compounds of Ce, Yb and the actinides in our tests, it told rightly whether a magnet has a net moment or is an antiferromagnet in 29 of 41, and gave moments to 30 of 43 that have no magnetic order."}, "notes": ["The moments are spins alone, and a site's is that within a sphere whose radius is about 0.4 of its atom's shortest bond.", "The values with spin–orbit coupling rest on a further run, with no atom moved and the spins started along c. All the others leave it out. A small change in an actinide's spin doesn't show that the coupling matters little.", "A partly filled 5f shell has several states in r²SCAN, and a calculation can end in one that is up to 0.1 eV per atom above the lowest, with another gap and another ranking of the magnetic orders.", "The moments on neptunium are the spins alone, without the orbital moment, which opposes the spin and is usually as large or larger. The real moments on neptunium, and their order, may be quite different, or they may vanish.", "r²SCAN puts the filled 5f levels of neptunium too high and the empty ones too low, so the real gap may be much wider than r²SCAN's, as it was by 1.5 to 2 eV in our tests of three dioxides.", "With spin–orbit coupling a gap in r²SCAN is usually too narrow, so it needn't be nearer the real one than the gap without."], "caution": "Some of these results are doubtful; see the notes after them.", "structure": {"cell": {"a": 5.434, "b": 14.616, "c": 10.694, "beta": 119.29}, "sites": [["Cs", "4e", 0.1702, 0.2591, 0.4232], ["Np", "4e", 0.4232, 0.0005, 0.7321], ["S", "4e", 0.1511, 0.5792, 0.4089], ["S", "4e", 0.187, 0.5964, 0.9225], ["O", "4e", 0.1017, 0.1354, 0.6532], ["O", "4e", 0.1617, 0.0051, 0.4315], ["O", "4e", 0.1548, 0.0977, 0.1563], ["O", "4e", 0.2014, 0.0186, 0.8911], ["O", "4e", 0.2738, 0.6325, 0.3343], ["O", "4e", 0.2883, 0.6039, 0.5626], ["O", "4e", 0.339, 0.6326, 0.0707], ["O", "4e", 0.3414, 0.6184, 0.8451]], "relaxed_in": "r²SCAN", "starting_structure": "a measured one from the Crystallography Open Database"}, "values": {"magnetic_order": "ferromagnetic", "kind_of_order_is_decided_in_this_method": false, "net_moment_μB_per_formula_unit": 4.0, "magnetisation_T": 0.25, "site_moments_μB": {"Np": 3.55}, "with_spin_orbit": {"sizes_of_spin_moments_μB": {"Np": 3.44}, "net_spin_moment_μB_per_formula_unit": 3.89}, "without_it_on_the_same_k_points": {"sizes_of_spin_moments_μB": {"Np": 3.55}, "net_spin_moment_μB_per_formula_unit": 4.0}, "list_of_orders": [{"order": "parallel spins", "energy_meV_per_magnetic_atom": 0}, {"order": "spins opposed in none of the Np–Np pairs at 4.84 Å, none at 5.37 Å, none at 5.43 Å and all at 7.34 Å", "energy_meV_per_magnetic_atom": 0.0}, {"order": "spins opposed in none of the Np–Np pairs at 4.84 Å, none at 5.37 Å, none at 5.43 Å and half at 7.34 Å", "energy_meV_per_magnetic_atom": 0.0}, {"order": "spins opposed in half of the Np–Np pairs at 4.84 Å, half at 5.37 Å, 1/6 at 5.43 Å and half at 7.34 Å", "energy_meV_per_magnetic_atom": 0.1}, {"order": "spins opposed in all of the Np–Np pairs at 4.84 Å, none at 5.37 Å, 1/3 at 5.43 Å and half at 7.34 Å", "energy_meV_per_magnetic_atom": 0.1}]}, "ground_state": {"method": "r²SCAN", "program": "dft", "energy_above_hull_meV_per_atom": 0}, "notes_on_the_results": {"notes": ["By their coarse meshes of k-points, the list's energies can be several meV off.", "The lowest orders that were compared lie within 1 meV per magnetic atom of each other, so in this method the crystal would order only below about 10 K, if at all, unless other pairs of spins couple more strongly.", "The magnetic order is undecided, since the lowest states are too close to rank with confidence. One of them has opposed spins and no net moment, and the values are for another.", "This is the lowest state found from 17 collinear starts. The list's distances and energies, per Np, are from rougher runs with fewer k-points, on the structure relaxed from parallel spins. With the full k-points, and relaxed only where that promised a gain, the best other state (spins opposed in none of the pairs at 4.84 Å, none at 5.37 Å, none at 5.43 Å and half at 7.34 Å) lies within 0.1 meV per Np of it. In the rougher runs, an opposed order at +0.2 meV per Np has a gap in r²SCAN that is 0.06 eV wider than parallel spins'. The list leaves out further states, from +0.2 up.", "The ground state's band edges weren't searched for again with spin–orbit coupling, so its gap with that may be too wide."]}}